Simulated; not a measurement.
{"title": "A matched pair for the selective deposition of Ru: Ru(PhEt)(Et-chd), with SiMe₂(NMe₂)₂ as the inhibitor, on TiN(100) and on Si₃N₄", "precursor": "Ru(PhEt)(Et-chd) [(1-ethyl-1,4-cyclohexadiene)(ethylbenzene)ruthenium]", "inhibitor": "SiMe₂(NMe₂)₂ [bis(dimethylamino)dimethylsilane]", "co-reactant": "H₂ [hydrogen]", "series": ["Selective deposition: each precursor, after SiMe₂(NMe₂)₂ [bis(dimethylamino)dimethylsilane], on two surfaces. The first is bare TiN(100), and the second is amorphous Si₃N₄ with 4.3 NH₂ and 4.3 NH per nm²", "Selective deposition: Ru(PhEt)(Et-chd) [(1-ethyl-1,4-cyclohexadiene)(ethylbenzene)ruthenium], after each inhibitor, on two surfaces. The first is bare TiN(100), and the second is amorphous Si₃N₄ with 4.3 NH₂ and 4.3 NH per nm²"], "method": "Plane-wave PAW DFT, on periodic slabs. Learned potentials quenched any glass and proposed the poses and paths, and r²SCAN+rVV10 refined the lowest, so it gives the structures, bond lengths and charges. The other functionals' energies are single points on those structures, with hybrids only where the slab has a gap. A lower pose or path may exist, and only a few sorts of first reaction were searched. On a layer those were up to three sorts at what is left of the surface, and one attack on the inhibitor.", "known_errors": "Such calculations failed our test of whether they predict a measured selectivity. A kinetic rule, which we fixed beforehand, turned their energies into a call of growth on one surface, on the other, or with no selectivity. It was right for 22 of 50 published cases (44%), where always saying “no selectivity” is right for 25. Of the 25 selective cases it got 6 and had 3 backwards, and it called 9 of the other 25 selective. Where all the functionals agreed it was right for 19 of 38. On 24 further cases it got 11, as does that same guess. This tests the slabs, the energies and that rule together, and says nothing of any one energy's accuracy. The simpler comparisons of rates that are given here weren't tested themselves, and neither they nor the methods' agreement should be read as a forecast of whether or where a film grows. Each surface is one small, ideal patch, which is taken to stay as it is. A rate is that of the most reactive site that was found, however scarce, so a face with few such sites can seem as reactive as one with many. Steps, grain boundaries, dirt, later reactions, the precursor's decomposition in the gas and the growth of nuclei are left out, so a ratio of first steps' rates isn't a film's selectivity. This method's transition states missed our check against measurements: r²SCAN+rVV10 put 18 of 19, mostly of small molecules on silicon and metals, lower against the gas than experiments do, and was off by 0.38 eV on average (76% of their mean size, or 3.7 decades in a rate at 250 °C), and rev-vdW-DF2 by 0.30 eV (59%). A second check judged r²SCAN+rVV10's mean errors by pass marks that we fixed beforehand. Its measurements are mostly of small molecules, and its desorptions mostly of weakly bound ones, near 200 K. The 55 free-energy barriers to desorption from metals were 22% off, mostly too high, which passes, but is no better than guessing one value for all (rev-vdW-DF2 was 30% off, mostly too low, and misses). Without Au and Ag r²SCAN+rVV10's error is 32%, which would miss. The 31 on bare oxides and graphite were 18% off, which passes (rev-vdW-DF2 was 29% off, and misses). The 20 prefactors of desorption were 1.5 decades off, mostly too high, which only just passes, but is no better than guessing one value for all. The 16 free-energy barriers to a first reaction on metals were 26% off, mostly too low, which misses (rev-vdW-DF2 was 26% off, mostly too low, and misses). The 14 free-energy barriers to a layer's decomposition on metals were 51% off, mostly too high, which misses, and is no better than guessing one value for all (rev-vdW-DF2 was 50% off, and misses). The worst was four times too high, in a perfect layer that left its fragments no free site, and 3 more layers gave no value. The 10 chances that a precursor reacts at a collision were 4.2 decades off, too high in 8, which misses, and is no better than guessing one value for all (rev-vdW-DF2 was 4.0 decades off, too high in 8, and misses). About half of those references are our estimates from the dose that saturates a face, whereas the calculation is for its best site. The 12 chances that H₂ or CH₄ reacts at a collision with a metal were 1.6 decades off, too high in 12, which passes (rev-vdW-DF2 was 1.0 decades off, too high in 10, and passes). The 43 full layers' densities were 27% off, which misses. On metals the outcome was right for 42 of 43 molecules that react on heating, and 18 of 27 that leave whole, which misses. Another 5 of its slowest cases hadn't ended. No rate was checked for a precursor of Mo, Ru or Hf, on a native oxide, or for any precursor on a layer. The Si₃N₄ slab isn't in its lowest form. The values here count from the slab as it was prepared, unless they say otherwise.", "definitions": "Energies are electronic ones, in eV, with no zero-point term. A binding energy, a top and a reaction energy count from the surface and the molecule apart, and are negative where they lie lower. A reaction's top is its highest saddle, or what stands in for one, and its products may lie higher still. Its barrier is that top above the whole molecule's bound state, as it's given. No barrier was searched between that state and the gas or a path's start, so the desorption barrier is taken as the binding's size. A reaction's values are those of the site where its path was followed, and its product may lie lower at another. A table of the fastest reaction's rates takes each method's own fastest at each temperature. But on a layer each reaction's way in from the gas was followed too, and gives the top where it's the harder step. A layer's loss counts from the intact layer, with any co-reactant apart. It's that of one of the better-held molecules, so a weaker one may go sooner, and the last ones later. A method that has no value for it is given r²SCAN+rVV10's in the fates. Those and the uptakes are a freshly dosed layer's, before any co-reactant. A star marks what is bound to the surface, and ·H a molecule or ligand that has taken up a hydrogen.", "rates": {"about": "Rates are by transition-state theory, from each named method's energies on r²SCAN+rVV10's structures, with a value for each temperature. The spread is the range of the methods' logarithms. rev-vdW-DF2 and optB88-vdW are close kin, so their agreement shows little. Gases are ideal, with their translation, rigid rotation, symmetry number and spin. Calculated vibrations are r²SCAN+rVV10's harmonic ones, of the whole molecule and of the surface's light atoms that it engages. A small imaginary one counts as real, and any under 50 cm⁻¹ is raised to that. Estimated vibrations come from a rule of ours, which turns a gas's rigid motions into soft vibrations and is fitted to calculated ones, so their prefactors are only typical ones. On 919 calculated states, most of them outside that fit, it misses the free energy's thermal part by 12% on average (about 13-fold in a rate at 280 °C), and by far more with bulky ligands, so it's shifted to match a like calculated state where there is one. For a bulky precursor that is bonded or reacting on an insulator's layer, that shift instead comes from fits of ours to how tightly its structure is held, made on about 4,000 calculated states. With each face left out in turn, they miss those states' thermal part by 5% on average (about threefold in a rate at 250 °C). They're less sure in the most crowded states, and at a top that is no saddle. On a conductor's layer the same fits are used, and are less sure, since they were made on insulators. They're corrected there by half of their mean miss on the clean face, for that precursor or else for others. Every site is taken to cover 0.2 nm², to match the calculated one, to ignore its neighbours and to trap each molecule that strikes it while it's empty. Desorption follows from that by detailed balance. “At once” marks a constant over kT/h, about 10¹³ s⁻¹, where this theory fails and no spread is given. A reaction's rate is how fast an unreacted site is converted for good, if that were its only reaction. A product can fall back until its by-product leaves, or until a further step uses it up, which is assumed to take a second. Only the time that a site spends unreacted is counted, so a rate can exceed that step's. A layer's group that leaves as a molecule counts as lost only once it's in the gas. An H atom that splits off an arriving molecule on a metal is assumed not to return. The rate includes the wait for a molecule, so it can't exceed the collisions, and methods that all reach that limit may still differ on the barrier. Tunnelling, other conformers and a weakly bound molecule's free gliding are left out, so the spread isn't the whole error. These are single steps on an ideal face, and not rates of growth.", "celsius": [150, 250, 350], "pressures_Pa": {"precursor": 10, "inhibitor": 100, "co-reactant": 100}}, "surfaces": {"TiN(100)": {"is": "bare TiN(100)", "work_function_eV": {"r²SCAN+rVV10": 2.79}}, "Si₃N₄": {"is": "amorphous Si₃N₄ with 4.3 NH₂ and 4.3 NH per nm²", "note": "This is one patch of 1.2 nm² of one glass, whose sites differ from each other and from other patches'. Its top has tetrahedra that share an edge, which may be unusually reactive.", "slab's_band_edges_from_the_vacuum_eV": {"r²SCAN+rVV10": {"highest_filled": -4.53, "lowest_empty": -0.76}, "HSE06-D3(BJ)": {"highest_filled": -5.15, "lowest_empty": -0.75}}}}, "precursor_on_the_clean_surfaces": {"TiN(100)": {"cell": "1.16 nm², 104 atoms before the gas, 3×3 k-points and 510 eV", "doubts": ["Some of these results are doubtful; see the notes after them."], "whole_molecule": {"held_by": "no bond or hydrogen bond, going by distances", "shortest_distances_Å": {"its H to the face's Ti": 2.38}, "its_most_stretched_bond": "Ru–C, by 4%", "bader_charge_of_the_bound_molecule_e": -0.11, "binding_energy_eV": {"r²SCAN+rVV10": -1.24, "rev-vdW-DF2": -1.01, "optB88-vdW": -1.31, "spread": "0.30 eV (24%)"}, "vibrations": "calculated", "desorption": {"log10_rate_constant_per_second": {"r²SCAN+rVV10": [4.2, 6.9, 8.7], "rev-vdW-DF2": [7.0], "optB88-vdW": [3.4, 6.2, 8.1]}}}, "fastest_reaction_by_r²SCAN+rVV10_at_250_C": {"equation": "Ru(PhEt)(Et-chd) → Ru(PhEt)* + Et-chd*", "doubts": ["Some of these results are doubtful; see the notes after them."], "sort": "scission of its Ru–Et-chd bond", "lengths_at_its_top_Å": {"Ru–C, parting": 2.12}, "bader_charge_of_the_gas's_atoms_at_its_end_e": -0.46, "vibrations": "calculated", "log10_prefactor_per_second_at_250_C": 13.0, "notes_on_the_results": {"doubts": ["Another proposed path, which might be lower, came to nothing in DFT.", "Its saddle is very loose, or another motion's.", "On its path the molecule comes near its periodic image, so the values include that contact.", "Its reaction energy is that of a lower form of the product, to which no way was calculated."]}}, "other_reactions": [{"equation": "Ru(PhEt)(Et-chd) → Ru(Et-chd)* + PhEt*", "notes_on_the_results": {"doubts": ["No path was found."]}}], "notes_on_the_results": {"doubts": ["The bound molecule comes within 2.4 Å of its periodic image, so its energy includes that contact.", "The lowest pose, at -1.90 eV in r²SCAN+rVV10, has one of the molecule's own bonds open. It isn't taken as the bound molecule, as a reaction's path opens such a bond on its way. That can be easy, and a molecule that settles in that pose is held more firmly, and may face higher barriers, than is given.", "No result was reached for scission of its Ru–PhEt bond, which might be fast."]}}, "Si₃N₄": {"cell": "1.16 nm², 105 atoms before the gas, 1×1 k-points and 510 eV", "doubts": ["Some of these results are doubtful; see the notes after them."], "whole_molecule": {"held_by": "no bond or hydrogen bond, going by distances", "shortest_distances_Å": {"its H to the face's Si": 2.91}, "bader_charge_of_the_bound_molecule_e": -0.02, "binding_energy_eV": {"r²SCAN+rVV10": -1.01, "rev-vdW-DF2": -0.88, "optB88-vdW": -1.17, "HSE06-D3(BJ)": -1.16, "ωB97M-V": -1.13, "spread": "0.29 eV (29%)"}, "vibrations": "calculated", "desorption": {"log10_rate_constant_per_second": {"r²SCAN+rVV10": [7.4, 10.8], "rev-vdW-DF2": [8.9, 10.7, 11.9], "optB88-vdW": [5.5, 7.9], "HSE06-D3(BJ)": [5.7, 8.1, 9.7], "ωB97M-V": [8.3, 9.9]}}}, "fastest_reaction_by_r²SCAN+rVV10_at_250_C": {"equation": "Ru(PhEt)(Et-chd) → Ru(PhEt)* + Et-chd", "doubts": ["Its top is the highest structure on the lowest way through all that DFT's search calculated, and may be no true saddle.", "Some of these results are doubtful; see the notes after them."], "sort": "loss of its Et-chd to the gas", "lengths_at_its_top_Å": {"Ru–C, parting": 4.72, "Ru–N, forming": 2.32}, "desorption_barrier_of_the_by_product_eV": {"rev-vdW-DF2": 0.47, "optB88-vdW": 0.73, "HSE06-D3(BJ)": 0.61}, "vibrations": "calculated", "log10_prefactor_per_second_at_250_C": 15.1, "notes_on_the_results": {"doubts": ["An approximate top stands in for its transition state, so its rate is rough.", "The total spin changes on its way, and that crossing wasn't calculated."]}}, "other_reactions": [{"equation": "N–H* + Ru(PhEt)(Et-chd) → N–Ru(PhEt)(Et-chd·H)*", "doubts": ["Some of these results are doubtful; see the notes after them."], "notes_on_the_results": {"doubts": ["At 250 °C its product mostly falls back.", "Its path passes through a reacted state 0.4 eV below its product in r²SCAN+rVV10, in which the new bonds aren't yet those of the equation. The reaction may stop there, and that earlier step has no rate of its own here."]}}, {"equation": "N–H* + Ru(PhEt)(Et-chd) → N–Ru(Et-chd)(PhEt·H)*", "doubts": ["Some of these results are doubtful; see the notes after them."], "notes_on_the_results": {"doubts": ["At 250 °C its product mostly falls back.", "On its path the molecule comes near its periodic image, so the values include that contact."]}}], "notes_on_the_results": {"doubts": ["The bound molecule comes within 2.9 Å of its periodic image, so its energy includes that contact."]}}}, "inhibitor_on_the_clean_surfaces": {"TiN(100)": {"cell": "1.16 nm², 104 atoms before the gas, 3×3 k-points and 510 eV", "whole_molecule": {"held_by": "2 bonds between its N and the face's Ti", "shortest_distances_Å": {"its N to the face's Ti": 2.5}, "its_most_stretched_bond": "Si–N, by 4%", "bader_charge_of_the_bound_molecule_e": -0.07, "binding_energy_eV": {"r²SCAN+rVV10": -1.43, "rev-vdW-DF2": -1.17, "optB88-vdW": -1.4, "spread": "0.26 eV (18%)"}, "vibrations": "calculated", "desorption": {"log10_prefactor_per_second_at_250_C": 20.5, "log10_rate_constant_per_second": {"r²SCAN+rVV10": [4.8, 7.8, 9.8], "rev-vdW-DF2": [7.9, 10.3, 11.9], "optB88-vdW": [5.2, 8.2, 10.1], "spread": [3.1, 2.5, 2.1]}}}, "fastest_reaction_by_r²SCAN+rVV10_at_250_C": {"equation": "SiMe₂(NMe₂)₂ → SiMe₂(NMe₂)* + NMe₂*", "doubts": ["Some of these results are doubtful; see the notes after them."], "sort": "scission of its Si–NMe₂ bond", "lengths_at_its_top_Å": {"Si–N, parting": 2.28}, "bader_charge_of_the_gas's_atoms_at_its_end_e": 0.17, "reaction_energy_eV": {"r²SCAN+rVV10": -1.52, "rev-vdW-DF2": -1.19, "optB88-vdW": -1.42, "spread": "0.33 eV (22%)"}, "vibrations": "calculated", "log10_prefactor_per_second_at_250_C": 11.1, "notes_on_the_results": {"doubts": ["Its reaction energy is that of a lower form of the product, to which no way was calculated."]}}, "other_reactions": [{"equation": "SiMe₂(NMe₂)₂ → C₆H₁₇N₂Si* + H*, by C–H scission, with the H going to the face's N", "r²SCAN+rVV10": {"reaction_energy_eV": -0.26}, "notes_on_the_results": {"doubts": ["At 250 °C its product mostly falls back."]}}, {"equation": "SiMe₂(NMe₂)₂ → C₆H₁₇N₂Si* + H*, by C–H scission, on the face's metal atoms", "r²SCAN+rVV10": {"reaction_energy_eV": -1.25}}]}, "Si₃N₄": {"cell": "1.16 nm², 105 atoms before the gas, 1×1 k-points and 510 eV", "whole_molecule": {"held_by": "1 hydrogen bond between its N and the face's H", "shortest_distances_Å": {"its N to the face's H": 2.31}, "bader_charge_of_the_bound_molecule_e": 0.0, "binding_energy_eV": {"r²SCAN+rVV10": -0.75, "rev-vdW-DF2": -0.66, "optB88-vdW": -0.92, "HSE06-D3(BJ)": -0.81, "ωB97M-V": -0.87, "spread": "0.26 eV (35%)"}, "vibrations": "calculated", "desorption": {"log10_rate_constant_per_second": {"r²SCAN+rVV10": [12.0, 13.0], "rev-vdW-DF2": [11.7, 12.9, "at once"], "optB88-vdW": [8.6, 11.7], "HSE06-D3(BJ)": [9.9, 11.5], "ωB97M-V": [11.0, 12.1]}}}, "fastest_reaction_by_r²SCAN+rVV10_at_250_C": {"equation": "N–H* + SiMe₂(NMe₂)₂ → N–SiMe₂(NMe₂)* + HNMe₂", "sort": "exchange of its NMe₂ with the face's N–H", "lengths_at_its_top_Å": {"N–H, parting": 1.69, "H–N, forming": 1.07, "Si–N, forming": 2.45}, "reaction_energy_with_the_by_product_in_the_gas_eV": {"r²SCAN+rVV10": -0.47, "rev-vdW-DF2": -0.41, "HSE06-D3(BJ)": -0.62, "ωB97M-V": -0.55}, "desorption_barrier_of_the_by_product_eV": {"r²SCAN+rVV10": 0.43, "rev-vdW-DF2": 0.41, "optB88-vdW": 0.52, "HSE06-D3(BJ)": 0.48, "ωB97M-V": 0.45, "spread": "0.11 eV (26%)"}, "vibrations": "calculated"}}}, "inhibitor_layers": {"TiN(100)": {"form": "a layer of SiC₄H₁₂N and C₂H₆N from SiMe₂(NMe₂)₂, held by Si–N and N–Ti bonds (SiMe₂(NMe₂)₂ → SiC₄H₁₂N* + C₂H₆N*)", "molecules_in_the_cell": 2, "molecules_per_nm2": 1.1, "height_Å": 4.0, "bonds_to_the_face_of_its_largest_fragment": {"Si–N": {"for_each_molecule": 1.0, "mean_Å": 1.73}, "N–Ti": {"for_each_molecule": 1.0, "mean_Å": 2.36}}, "share_of_the_face_hidden_from_above": 0.72, "widest_opening_from_above_Å": 2.9, "widest_opening_with_one_missing_Å": 9.0, "energy_of_adding_the_first_eV": {"r²SCAN+rVV10": -1.53, "rev-vdW-DF2": -1.19, "optB88-vdW": -1.41, "spread": "0.34 eV (22%)"}, "loss_by_heat": {"equation": "C₄H₁₂NSi* → CH₃* + C₃H₉NSi*", "doubts": ["Only the scission of one of each molecule's Si–C bonds was searched. Its other bonds may part far sooner.", "Some of these results are doubtful; see the notes after them."], "reaction_energy_eV": {"r²SCAN+rVV10": 1.44, "rev-vdW-DF2": 1.49, "optB88-vdW": 1.44, "spread": "0.05 eV (3%)"}, "vibrations": "calculated and estimated", "log10_rate_of_crossing_its_top_per_molecule_per_second": {"r²SCAN+rVV10": [-7.1, -3.3, -0.7], "rev-vdW-DF2": [-7.4, -3.5, -0.9], "optB88-vdW": [-7.6, -3.6, -1.0], "spread": [0.5, 0.3, 0.3]}, "notes_on_the_results": {"doubts": ["By r²SCAN+rVV10 at 250 °C its product mostly falls back, so its rate of crossing is an upper limit on its decomposing by this path.", "In C₄H₁₂NSi* → CH₃* + C₃H₉NSi* nothing was followed to the gas. Its products lie where the path ended, which may be far above their lowest places. So the molecule may decompose nearly as fast as it crosses that top."]}}, "loss_by_H₂": {"equation": "C₄H₁₂NSi* + H₂ → C₄H₁₃NSi + H*", "reaction_energy_with_the_by_product_in_the_gas_eV": {"r²SCAN+rVV10": 2.09, "rev-vdW-DF2": 1.86, "optB88-vdW": 2.05, "spread": "0.23 eV (11%)"}, "vibrations": "calculated", "log10_rate_per_molecule_per_second": {"r²SCAN+rVV10": [-24.6, -19.1, -15.4], "rev-vdW-DF2": [-23.7, -18.4, -14.8], "optB88-vdW": [-23.7, -18.4, -14.8], "spread": [0.9, 0.7, 0.6]}, "notes_on_the_results": {"doubts": ["Bonds other than its own changed too, and the energies include that."]}}}, "Si₃N₄": {"no_layer": "No layer was built, since by r²SCAN+rVV10 the whole molecule leaves within a second even at 100 °C, and no reaction that was found would leave a lasting product within an hour at 1 kPa and up to 400 °C."}}, "precursor_on_a_full_layer": {"TiN(100)": {"note": "These take the layer as given, though r²SCAN+rVV10 doesn't show it to stay at 350 °C.", "cell": "1.78 nm², with 214 atoms in the slab and its layer, 2×2 k-points and a cutoff of 510 eV", "not_searched": ["The clean face's reaction Ru(PhEt)(Et-chd) → Ru(Et-chd)* + PhEt* wasn't searched here."], "whole_molecule": {"held_by": "no bond or hydrogen bond, going by distances", "shortest_distances_Å": {"its H to the face's Ti": 3.14}, "height_of_its_Ru_above_the_undisturbed_layer's_highest_heavy_atom_Å": 2.7, "bader_charge_of_the_bound_molecule_e": -0.03, "binding_energy_eV": {"r²SCAN+rVV10": -0.82, "rev-vdW-DF2": -0.68, "optB88-vdW": -0.97, "spread": "0.29 eV (35%)"}, "vibrations": "estimated", "desorption": {"log10_prefactor_per_second_at_250_C": 19.1, "log10_rate_constant_per_second": {"r²SCAN+rVV10": [10.7, 12.3, "at once"], "rev-vdW-DF2": [12.3, "at once", "at once"], "optB88-vdW": [10.8, 12.1]}}}}}, "precursor_on_a_layer_with_one_molecule_missing": {"TiN(100)": {"note": "These take the layer as given, though r²SCAN+rVV10 doesn't show it to stay at 350 °C.", "cell": "1.78 nm², with 187 atoms in the slab and its layer, 2×2 k-points and a cutoff of 510 eV", "not_searched": ["The clean face's reaction Ru(PhEt)(Et-chd) → Ru(Et-chd)* + PhEt* wasn't searched here."], "whole_molecule": {"held_by": "bonding of its Ru to the face's N, bonding of its H to the face's Ti and bonding of its C to the face's Ti", "shortest_distances_Å": {"its C to the face's Ti": 2.45, "its Ru to the face's N": 2.09}, "height_of_its_Ru_above_the_undisturbed_layer's_highest_heavy_atom_Å": -0.9, "bader_charge_of_the_bound_molecule_e": -0.65, "binding_energy_eV": {"r²SCAN+rVV10": -1.24, "rev-vdW-DF2": -0.98, "optB88-vdW": -1.34, "spread": "0.36 eV (29%)"}, "vibrations": "estimated", "desorption": {"log10_prefactor_per_second_at_250_C": 18.9, "log10_rate_constant_per_second": {"r²SCAN+rVV10": [5.6, 8.2, 9.9], "rev-vdW-DF2": [8.7, 10.7, 12.0], "optB88-vdW": [4.5, 7.2, 9.1], "spread": [4.2, 3.5, 2.9]}}}}}, "comparison": {"about": "These are calculated steps on ideal slabs, and no forecast of whether or where a film grows, even where the methods agree. A rule that we built on such steps called 22 of 50 published cases of selective deposition rightly (44%), where always saying “no selectivity” gets 25. What follows comes from the same states as the rates above. The precursor's uptake is how often an empty site gains it for at least a second. Where the bound molecule stays that long, every collision is assumed to count, less any that a calculated saddle before that state turns back. Otherwise it's the collisions times the chance of its likeliest reaction that leaves its central atom there. It has a range where a product can fall back or carry that atom off, or where the whole molecule, if it ignored its neighbours, would fill most sites but leaves within a second, as the further step that uses that state up takes a second or no time. Where r²SCAN+rVV10 has a by-product leave within that second, its calculated exit is the further step, and gives no range. By our own criterion the inhibitor stays where a lone molecule takes the layer's form within 100 s at 100 Pa, and then can't return to the gas within a second. A form that loses an H to a metal, or an acidic one to a bare metallic nitride's N or a metal's adsorbed O (whose hop to the metal is assumed), stays instead unless it's over 0.2 eV uphill in free energy, with that H adsorbed or gone as H₂ at 0.1 Pa, and always where we lack the H's energy. The layer is then taken to be complete, unless heat removes one of its molecules, or takes one over the top of a scission on a metal (other than a β hydrogen's), within a second, which may only thin it, and the precursor then has no rate. Nor has it where a form that wouldn't last crosses such a top, or loses one of two fragments other than H, sooner than it returns to the gas. Otherwise, where no form stays the surface is taken to be clean, though a few molecules may still break there, and where only another form does, whose layer wasn't calculated, the precursor has no rate. A layer is full by our own cut-off on what a further molecule gains, and a missing molecule's site is as it was before the inhibitor came. Further bonds, cross-links and reactions of a molecule's leftover ligands are left out, and only a few sorts of loss were searched. A form that has given off a by-product is assumed not to return, though on a hydroxylated oxide it might, by taking a neighbouring OH's proton.", "the_inhibitor's_fate": {"TiN(100)": {"note": "These leave out a possible way of decomposing, which wasn't searched.", "r²SCAN+rVV10": ["stays", "stays", "doesn't stay"], "rev-vdW-DF2": ["reacts too slowly to stay", "doesn't stay", "doesn't stay"], "optB88-vdW": ["stays", "stays", "doesn't stay"]}, "Si₃N₄": {"r²SCAN+rVV10": ["reacts too slowly to stay", "reacts too slowly to stay", "reacts too slowly to stay"], "rev-vdW-DF2": ["reacts too slowly to stay", "reacts too slowly to stay", "reacts too slowly to stay"], "optB88-vdW": ["reacts too slowly to stay", "reacts too slowly to stay", "reacts too slowly to stay"], "HSE06-D3(BJ)": ["reacts too slowly to stay", "reacts too slowly to stay", "reacts too slowly to stay"], "ωB97M-V": ["reacts too slowly to stay", "reacts too slowly to stay", "reacts too slowly to stay"]}}, "log10_of_the_precursor's_uptake_on_TiN(100)_over_that_on_Si₃N₄": {"without the inhibitor": {"r²SCAN+rVV10": ["8.6 to 10.9", 7.9, 6.2], "rev-vdW-DF2": ["5.5 to 11.6", "4.7 to 8.9", "4.2 to 7.2"], "optB88-vdW": ["5.9 to 18.2", "5.0 to 8.8", "4.4 to 6.5"], "spread": [7.3, 3.2, 2.0]}}, "at_250_C": {"the inhibitor": "By r²SCAN+rVV10, on TiN(100) the inhibitor stays, and on Si₃N₄ it reacts too slowly to stay. On TiN(100) the layer may decompose far sooner than calculated, by a scission that wasn't searched. On TiN(100) each of its molecules keeps a reactive group on its Si, whose further reactions are left out. By rev-vdW-DF2, on TiN(100) it doesn't stay.", "without the inhibitor": "By r²SCAN+rVV10, on TiN(100) the precursor is taken up by reacting (Ru(PhEt)(Et-chd) → Ru(PhEt)* + Et-chd*), at about 10^-3 s⁻¹. On TiN(100) that reaction may have an easier way than the one that is given, so the rate may be too low. On TiN(100) a reaction whose path wasn't found could be faster. On Si₃N₄ the precursor is taken up by reacting (Ru(PhEt)(Et-chd) → Ru(PhEt)* + Et-chd), at under 10^-10 s⁻¹. On Si₃N₄ the top is approximate, so the rate is rough. On Si₃N₄ that reaction may have an easier way than the one that is given, so the rate may be too low. Its calculated uptake is at least tenfold faster on TiN(100) by all 3 methods. It's under 10^-4 s⁻¹ on both by rev-vdW-DF2."}}, "run_times": {"about": "Measured hours of all the calculations that this pair draws on, most of which other records share. A card is a GPU.", "programs": ["dft", "dft", "PET-MAD-S 1.6.0", "dft-python", "simple-dftd3 1.7"], "r²SCAN+rVV10": {"core_hours": 1997.98, "card_hours": 2.1}, "rev-vdW-DF2": {"core_hours": 147.07}, "optB88-vdW": {"core_hours": 147.92}, "HSE06-D3(BJ)": {"core_hours": 0.04, "card_hours": 0.14}, "ωB97M-V": {"core_hours": 0.09, "card_hours": 0.22}, "searches, and other runs": {"core_hours": 707.95, "card_hours": 0.24}}}